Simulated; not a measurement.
{"formula": "RbGaSn", "space_group": "P6_3/mmc", "property": "relaxed structure and formation energy", "method": {"name": "r²SCAN", "program": "dft", "known_error": "On alloys and other crystals with few anions or none in our tests, it missed measured formation enthalpies by 0.05 eV per atom and volumes by 1.5% on average. Its competing phases and elements may have used any of our builds. Put on one zero, their energies agreed within 0.13 meV per atom in nine of ten, but about one magnetic run in fifty ended in another state."}, "notes": ["A learned potential took the relaxation's first steps, and DFT finished it. No distortion of lower symmetry was looked for, except any that an order of spins or orbitals brings, so the crystal may be unstable against one.", "The hull is built from a list of measured and predicted phases of these elements, in the same method. Most of those were relaxed by a learned potential and then loosely by DFT, which in a few left the potential's cell as it was.", "The formation energy is relative to bcc Rb, α-Ga and grey Sn.", "Our list of phases has no other structure of this formula, so none was compared.", "r²SCAN puts grey tin, the reference for Sn, about 0.1 eV per atom too far below white tin, the metal (against the real difference in Mehl et al., arXiv:2010.07168). So a metal's formation energy can be about 0.1 eV too high for each Sn atom, as our fit to measured intermetallics also finds, with a wide scatter. That changes its energy above the hull only where elemental Sn is a competing phase."], "caution": "Some of these results are doubtful; see the notes after them.", "values": {"formation_energy_eV_per_atom": -0.273, "energy_above_hull_meV_per_atom": 10, "cohesive_energy_eV_per_atom": 2.56, "band_gap_eV": 0.08, "gap_is_direct": true, "least_direct_gap_eV": 0.08, "density_g_per_cm3": 4.29, "volume_Å3_per_atom": 35.38, "magnetic_order": "none", "formation_energy_with_spin_orbit_eV_per_atom": -0.274, "band_gap_with_spin_orbit_eV": 0.0, "states_at_fermi_level_with_spin_orbit_per_eV_per_atom": 0.006, "dimensions_of_bonding": 3, "is_polar": false, "nearest_neighbours_Å": {"Ga–Sn": 2.63, "Rb–Ga": 3.95}, "neighbours": {"Rb": "6 Ga at 3.95 Å, 6 Sn at 3.95 Å and 6 Rb at 4.56 Å", "Ga": "3 Sn at 2.63 Å and 6 Rb at 3.95 Å", "Sn": "3 Ga at 2.63 Å and 6 Rb at 3.95 Å"}, "lowest_mixture_of_other_formulas": [{"formula": "RbGa3", "space_group": "I-4m2", "share_of_atoms": 0.418, "formation_energy_eV_per_atom": -0.226, "structure_is_from": "the Materials Project"}, {"formula": "RbSn", "space_group": "I4_1/acd", "share_of_atoms": 0.405, "formation_energy_eV_per_atom": -0.374, "structure_is_from": "the Materials Project"}, {"formula": "Rb4Ga3Sn20", "space_group": "Pm-3n", "share_of_atoms": 0.176, "formation_energy_eV_per_atom": -0.21, "structure_is_by_analogy": true}], "energy_above_that_mixture_meV_per_atom": 10}, "structure": {"cell": {"a": 4.562, "c": 11.775}, "sites": [["Rb", "2a", 0, 0, 0], ["Ga", "2c", "1/3", "2/3", 0.25], ["Sn", "2d", "1/3", "2/3", 0.75]], "relaxed_in": "r²SCAN", "before_relaxation": {"source": "a calculated one from the Alexandria database", "space_group": "P6_3/mmc", "cell": {"a": 4.633, "c": 11.833}, "sites": [["Rb", "2a", 0, 0, 0], ["Ga", "2c", "1/3", "2/3", 0.25], ["Sn", "2d", "1/3", "2/3", 0.75]]}}, "notes_on_the_results": {"notes": ["The values with spin–orbit coupling rest on a further run, with no atom moved. All the others leave it out. The states at the Fermi level that it has with the coupling are averaged over about 0.1 eV, and the mesh of k-points doesn't resolve so few.", "With a gap as narrow as this crystal's, r²SCAN can put the wrong valley lowest, as it does in Ge.", "The relaxed crystal is itself among the listed phases, one from Alexandria.", "No moments survive from a start with parallel spins.", "The band gap is direct, at Γ.", "With spin–orbit coupling any gap is at most 0.01 eV.", "In r²SCAN, a gap as narrow as this crystal's is often half the real one, or less."]}, "run_times": {"relaxation_and_ground_state": ["The learned potential PET-MAD, first guess at the structure, which DFT may not use (6 atoms): 15 s on 4 vCPUs (AMD EPYC).", "r²SCAN single point, 4 runs (6 atoms): from 6 s (108 k-points, light settings) to 11 s (50 k-points, spin-polarised) on 4 vCPUs (Intel Xeon), summing to 35 s.", "r²SCAN relaxation, 3 runs (6 atoms): from 13 s (147 k-points, 2 steps) to 19 s (147 k-points, 5 steps) on 4 vCPUs (Intel Xeon), summing to 48 s.", "r²SCAN relaxation (6 atoms, 605 k-points, 5 steps): 11 s on 16 vCPUs (Intel Xeon).", "r²SCAN single point with band energies, 2 runs (6 atoms, 324 k-points): 10 s (bands at 7 k-points) and 19 s (bands at 120 k-points) on 4 vCPUs (Intel Xeon).", "r²SCAN+SOC single point with band energies (6 atoms, 192 k-points, bands at 7 k-points): 19 s on 4 vCPUs (Intel Xeon).", "r²SCAN+SOC single point with density of states (6 atoms, 147 k-points, 1,176-point k-mesh for the density of states): 42 s on 16 vCPUs (Intel Xeon).", "Together these used 24 vCPU-minutes."]}}